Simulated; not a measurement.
{"formula": "Bi2InO4Br", "space_group": "P4/mmm", "property": "refractive index and optical absorption", "method": {"name": "r²SCAN by independent particles, moved to HSE06's gap, without excitons, local fields, phonons or spin–orbit coupling", "program": "dft", "known_error": "In our tests on 54 crystals with direct gaps over 1.2 eV, it missed the refractive index measured below the gap by 3% on average, while Abbe numbers were about a quarter too high, and absorption near the edge was often only half the measured."}, "notes": ["If p, d or f levels of Bi form a band edge, spin–orbit coupling mixes them, which can shrink the spread between polarisations.", "The onsets share the error of HSE06's gap. In our tests on 56 compounds of Tl, Pb or Bi, HSE06 without spin–orbit coupling missed the measured gap by 0.5 eV on average, and was usually too wide.", "The remaining notes are on the crystal's structure and ground state.", "The gap of an oxide of Zn, Cd, In or tetravalent Sn in r²SCAN is often half the real one.", "With spin–orbit coupling a gap in r²SCAN is usually too narrow, so it needn't be nearer the real one than the gap without."], "caution": "Some of these results are doubtful; see the notes after them.", "values": {"refractive_index_at_long_wavelengths": 2.29, "electronic_permittivity": 5.24, "refractive_index_at_589_nm": 2.38, "refractive_index_at_589_nm_by_polarisation": {"across c": 2.41, "along c": 2.33}, "birefringence_at_long_wavelengths": 0.081, "birefringence_at_589_nm": 0.085, "abbe_number": null, "onset_of_direct_absorption_at_1_per_μm_eV": 3.18, "onset_above_band_gap_eV": 0.69, "onset_of_direct_absorption_at_10_per_μm_eV": 4.37, "direct_absorption_at_589_nm_per_μm": 0, "efficiency_of_an_ideal_solar_cell_0.5_μm_thick_by_direct_absorption_percent": 2.1}, "structure": {"cell": {"a": 3.823, "c": 9.25}, "sites": [["Bi", "2g", 0, 0, 0.2646], ["In", "1c", 0.5, 0.5, 0], ["O", "4i", 0, 0.5, 0.1427], ["Br", "1d", 0.5, 0.5, 0.5]], "relaxed_in": "r²SCAN", "starting_structure": "a calculated one, made by putting other elements into a structure from the Materials Project or the Crystallography Open Database and relaxing it with the learned potential PET-OMat"}, "ground_state": {"method": "r²SCAN", "program": "dft", "energy_above_hull_meV_per_atom": 18, "magnetic_order": "none"}, "notes_on_the_results": {"notes": ["Every transition is moved up by 0.56 eV, which makes the least direct gap 3.08 eV, as in HSE06. The band gap in HSE06 is 2.49 eV, and without phonons nothing is absorbed between the two.", "The transition across r²SCAN's least direct gap, at Γ, is allowed: its Kane energy 2|p|²/m is 1.34 eV, as a mean over polarisations (0.00 across c and 4.0 along c).", "Some polarisation reaches 1 per μm at 3.09 eV, and at 3.73 eV all of them do, a spread of 0.64 eV. By axis, it is first reached at 3.73 eV across c and 3.09 eV along c.", "Up to 10 eV, the mean ε₂, smoothed by 0.1 eV, has a peak of 9.3 at 6.9 eV.", "The mean index rises by 0.0752 from 656 to 486 nm, for an Abbe number of 18.4, which doesn't count, since with phonons the crystal would absorb some of that light across its indirect gap.", "Sunlight (AM1.5G) offers 6.3 mA/cm² above the band gap of 2.49 eV, of which a film 500 nm thick on a mirror, with no reflection at its front, absorbs 1.0 by direct transitions. With only the radiative loss of a perfect absorber with that gap, a film's efficiency would be 2.1%. With so indirect a gap a real film also absorbs with a phonon's help, as silicon does, and could be far more efficient.", "Spin–orbit coupling, which is left out, narrows the least direct gap by 0.25 eV, and may move the onsets by as much."]}, "run_times": {"this_property": ["HSE06 single point with band energies (8 atoms, 72 k-points, bands at 3 k-points): 14 s on 16 vCPUs (Intel Xeon).", "r²SCAN single point with independent-particle optics (8 atoms, 128 k-points, 65 bands, k·p interpolation between the k-points): 48 s on 4 vCPUs (Intel Xeon).", "r²SCAN single point with independent-particle optics (8 atoms, 128 k-points, 1 k-point for the optics, 15 empty bands): 13 s on 4 vCPUs (Intel Xeon).", "Together these used 7.8 vCPU-minutes."]}}